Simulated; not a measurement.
{"formula": "KBa2Cr2F11", "space_group": "I4/mmm", "property": "magnetic ground state among collinear orders", "method": {"name": "r²SCAN+U (U = 1 eV on Cr)", "program": "dft", "known_error": "On oxides and halides with a U in our tests, it told rightly whether a magnet has a net moment or is an antiferromagnet in 158 of 184, missed measured ordered moments by 0.3 μB on average, and gave an order to 10 of 11 that really have none. Its competing phases and elements may have used any of our builds. Put on one zero, their energies agreed within 0.13 meV per atom in nine of ten, but about one magnetic run in fifty ended in another state."}, "notes": ["The moments are spins alone, and a site's is that within a sphere whose radius is about 0.4 of its atom's shortest bond.", "In our tests on five chlorides and bromides, the gap in r²SCAN with a U was up to 1.5 eV too narrow. We have tested no fluoride, whose gap may be several eV too narrow."], "caution": "Some of these results are doubtful; see the notes after them.", "values": {"magnetic_order": "antiferromagnetic", "kind_of_order_is_decided_in_this_method": true, "net_moment_μB_per_formula_unit": 0.0, "site_moments_μB": {"Cr": [2.37, -2.37]}, "list_of_orders": [{"order": "the ground state's order (spins opposed in all of the Cr–Cr pairs at 3.78 Å, all at 5.67 Å and none at 5.88 Å)", "energy_meV_per_magnetic_atom": -12.5}, {"order": "spins opposed in all of the Cr–Cr pairs at 3.78 Å, half at 5.67 Å and all at 5.88 Å", "energy_meV_per_magnetic_atom": -12.5}, {"order": "spins opposed in all of the Cr–Cr pairs at 3.78 Å, half at 5.67 Å and half at 5.88 Å", "energy_meV_per_magnetic_atom": -12.5}, {"order": "spins opposed in all of the Cr–Cr pairs at 3.78 Å, none at 5.67 Å and none at 5.88 Å", "energy_meV_per_magnetic_atom": -12.3}, {"order": "parallel spins", "energy_meV_per_magnetic_atom": 0}]}, "structure": {"cell": {"a": 5.878, "c": 15.277}, "sites": [["K", "2a", 0, 0, 0], ["Ba", "4d", 0, 0.5, 0.25], ["Cr", "4e", 0, 0, 0.3766], ["F", "2b", 0, 0, 0.5], ["F", "4e", 0, 0, 0.2519], ["F", "16m", 0.2296, 0.2296, 0.3693]], "relaxed_in": "r²SCAN+U (U = 1 eV on Cr)", "starting_structure": "a calculated one, made by putting other elements into a structure from the Materials Project or the Crystallography Open Database and relaxing it with the learned potential PET-OMat"}, "ground_state": {"method": "r²SCAN+U", "program": "dft", "energy_above_hull_meV_per_atom": 27}, "notes_on_the_results": {"notes": ["By their coarse meshes of k-points, the list's energies can be several meV off.", "Spins are opposed in all of the Cr–Cr pairs at 3.77 Å. The spins form alternating (001) layers, 3.9 Å apart. The pairs that F bridges at over 140° are Cr–F–Cr at 3.77 Å (180°), all opposed.", "This is the lowest state found from nine collinear starts. The list's distances and energies, per Cr, are from rougher runs with fewer k-points, on the structure relaxed from parallel spins. With the two compared states relaxed and with the full k-points, this state lies 12.8 meV per Cr below parallel spins. The list leaves out further states, from −0.2 up."]}}